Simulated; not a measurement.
{"formula": "PuI2", "space_group": "P6_3mc", "property": "electric field gradients and quadrupole couplings", "method": {"name": "r²SCAN+rVV10", "program": "dft", "known_error": "In our tests on 74 crystals, none a known magnet or with a U, 83 quadrupole couplings lay typically 10% from the measured ones, but small ones can be far off, and in four salts with nearly degenerate d orbitals Fe's Mössbauer splittings were mostly 1.6 to 3 times too large."}, "notes": ["The gradients are for atoms at rest. Vzz is the tensor's principal value of largest size. A coupling is the size of eQVzz/h, for the isotope's tabulated quadrupole moment Q (Stone, IAEA, INDC(NDS)-0833, 2021). A site's number counts its element's sites in the structure's order.", "Spin–orbit coupling is left out, which can move the gradients at and beside Pu and I. In our tests it moved some heavy elements' by next to nothing, and Bi's in Bi₂Se₃ by over half.", "The gradients are those of the magnetic state, whose order, uneven filling of the orbitals or slight distortion can give a site a gradient or an asymmetry that the structure's symmetry forbids. Where it makes a site's atoms differ, the largest is given. An NQR line leaves out the hyperfine field of that order, which would split it.", "The remaining notes are on the crystal's structure and ground state.", "A partly filled 5f shell has several states in r²SCAN, and a calculation can end in one that is up to 0.1 eV per atom above the lowest, with another gap and another ranking of the magnetic orders. In our tests, r²SCAN's volumes for metals with moments on plutonium ran from 6% too small to 10% too large. In our tests, r²SCAN put plutonium's dihalides, Pu₂Cl₅ and Pu₂Br₅ 50 to 150 meV per atom below mixtures of the metal and the trihalide. That is doubtful, since a study of the phase diagram of Pu and PuCl₃ found no lower chloride (Los Alamos report LADC-5728).", "The ground state's moments on plutonium are the spins alone, without the orbital moments that spin–orbit coupling brings. The real moments on plutonium, and their order, may be quite different, and in many such metals they vanish.", "DFT can miss strong correlation in the 5f bands of plutonium, so the real states at the Fermi level may be quite different.", "Without a U, r²SCAN+rVV10 can turn an insulating oxide or halide with moments into a metal.", "r²SCAN+rVV10 can give a metal moments that are too large, or that the real one lacks, and can choose the wrong order."], "caution": "The crystal's structure or ground state is in some doubt; see the notes after the results.", "values": {"sites": {"Pu": {"Vzz_1e21_V_per_m2": null}, "I1": {"Vzz_1e21_V_per_m2": 3.86, "asymmetry": 0.01, "Vzz_axis": "along c", "isotope": "127I", "quadrupole_coupling_size_MHz": 64.1, "highest_NQR_line_MHz": 19.2}, "I2": {"Vzz_1e21_V_per_m2": 3.58, "asymmetry": 0.01, "Vzz_axis": "along c", "isotope": "127I", "quadrupole_coupling_size_MHz": 59.5, "highest_NQR_line_MHz": 17.8}}}, "structure": {"cell": {"a": 4.256, "c": 14.756}, "sites": [["Pu", "2b", "1/3", "2/3", 0], ["I", "2a", 0, 0, 0.1348], ["I", "2b", "1/3", "2/3", 0.3654]], "relaxed_in": "r²SCAN+rVV10", "starting_structure": "a guess, made by putting other elements into another crystal's structure, and relaxing or resizing it with learned potentials"}, "ground_state": {"method": "r²SCAN+rVV10", "program": "dft", "energy_above_hull_meV_per_atom": 26, "magnetic_order": "ferromagnetic", "kind_of_order_is_decided_in_this_method": false}, "notes_on_the_results": {"notes": ["In 10²¹ V/m², Vzz comes out as −18.8 (asymmetry 0.00) at Pu. That isn't given as a value, since the f shell may be partly filled, and this calculation can't be relied on for which of its orbitals are filled.", "By Löwdin's projections, I1's p orbital along the axis of Vzz holds 1.71 electrons, and the two across it 1.70 each on average; I2's p orbital along the axis of Vzz holds 1.71 electrons, and the two across it 1.70 each on average. These counts move charge from anions to cations, so they compare only between sites with like neighbours, and to about 0.03 electron. In our tests an imbalance of under 0.2 electron followed the gradient poorly.", "The remaining notes are on the crystal's structure and ground state.", "The crystal's relaxation began in space group Cmc2_1 with 6 atoms in the primitive cell, and ended within 0.03 Å of the higher symmetry of space group P6_3mc.", "The crystal lies 26 meV per atom above another structure of this formula, one built by analogy with a form of NdI₂, in space group I4/mmm.", "The magnetic order is undecided, since the lowest states are too close to rank with confidence."]}, "run_times": {"this_property": ["r²SCAN+rVV10 single point with electric field gradients, 2 runs (6 atoms, spin-polarised): 4.3 min (864 k-points) and 5.3 min (1,728 k-points) on 16 vCPUs (Intel Xeon).", "r²SCAN+rVV10 single point (6 atoms, 384 k-points, spin-polarised): 54 s on 16 vCPUs (AMD EPYC).", "Together these used 2.8 vCPU-hours."]}}